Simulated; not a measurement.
{"formula": "Tl2PbGeCl6", "space_group": "C2/m", "property": "refractive index and optical absorption", "method": {"name": "r²SCAN+rVV10 by independent particles, moved to HSE06's gap, without excitons, local fields, phonons or spin–orbit coupling", "program": "dft", "known_error": "In our tests on 54 crystals with direct gaps over 1.2 eV, it missed the refractive index measured below the gap by 3% on average, while Abbe numbers were about a quarter too high, and absorption near the edge was often only half the measured."}, "notes": ["If p, d or f levels of Tl and Pb form a band edge, spin–orbit coupling mixes them, which can shrink the spread between polarisations.", "The onsets share the error of HSE06's gap. In our tests on 56 compounds of Tl, Pb or Bi, HSE06 without spin–orbit coupling missed the measured gap by 0.5 eV on average, and was usually too wide.", "If this is a halide perovskite, its gap with the coupling is far too narrow: in our tests by 0.5 eV with germanium, and in static cubic cells by 1.1 to 2.1 with tin and 1.5 with lead.", "The remaining notes are on the crystal's structure and ground state.", "Without spin–orbit coupling, the gap in r²SCAN+rVV10 of a halide of Tl or Pb is typically about 10% too narrow.", "With spin–orbit coupling a gap in r²SCAN+rVV10 is usually too narrow, so it needn't be nearer the real one than the gap without."], "caution": "Some of these results are doubtful; see the notes after them.", "values": {"refractive_index_at_long_wavelengths": 2.16, "electronic_permittivity": 4.68, "refractive_index_at_589_nm": 2.3, "refractive_index_at_589_nm_by_polarisation": {"nearly perpendicular to the bc plane": 2.27, "along b": 2.29, "at 10° from c": 2.34}, "birefringence_at_long_wavelengths": 0.052, "birefringence_at_589_nm": 0.067, "abbe_number": null, "onset_of_direct_absorption_at_1_per_μm_eV": 2.7, "onset_above_band_gap_eV": 0.09, "onset_of_direct_absorption_at_10_per_μm_eV": 3.42, "direct_absorption_at_589_nm_per_μm": 0, "efficiency_of_an_ideal_solar_cell_0.5_μm_thick_by_direct_absorption_percent": 8.8}, "structure": {"cell": {"a": 12.688, "b": 7.413, "c": 7.671, "beta": 124.59}, "sites": [["Tl", "4i", 0.2421, 0, 0.7215], ["Pb", "2a", 0, 0, 0], ["Ge", "2d", 0, 0.5, 0.5], ["Cl", "4i", 0.264, 0, 0.1597], ["Cl", "8j", 0.0604, 0.2551, 0.322]], "relaxed_in": "r²SCAN+rVV10", "starting_structure": "a calculated one from the Alexandria database"}, "ground_state": {"method": "r²SCAN+rVV10", "program": "dft", "energy_above_hull_meV_per_atom": 65, "magnetic_order": "none"}, "notes_on_the_results": {"notes": ["Every transition is moved up by 0.43 eV, which makes the least direct gap 2.61 eV, as in HSE06. That is also its band gap.", "The transition across r²SCAN+rVV10's least direct gap, at Γ, is allowed: its Kane energy 2|p|²/m is 2.97 eV, as a mean over polarisations. Another strong transition lies only 0.10 eV higher, and isn't counted.", "Some polarisation reaches 1 per μm at 2.63 eV, and at 2.86 eV all of them do, a spread of 0.23 eV. The first polarisation lies at 15° from c and the last at 50° from a, 90° apart.", "Up to 10 eV, the mean ε₂, smoothed by 0.1 eV, has peaks of 3.9 at 4.0 eV and 7.5 at 6.2 eV.", "The mean index rises by 0.1497 from 656 to 486 nm, for an Abbe number of 8.7, which doesn't count, since the crystal absorbs at or near those wavelengths.", "Sunlight (AM1.5G) offers 4.9 mA/cm² above the band gap of 2.61 eV, of which a film 500 nm thick on a mirror, with no reflection at its front, absorbs 4.1. With only the radiative loss of a perfect absorber with that gap, a film's efficiency would be 8.8%.", "Spin–orbit coupling, which is left out, narrows the least direct gap by 0.69 eV, and may move the onsets by as much. The absorption at 589 nm could then be much stronger. A solar cell's efficiency could be far from this one."]}, "run_times": {"this_property": ["HSE06 single point with band energies (10 atoms, 3×3×3 k-mesh, bands at 3 k-points): 22 s on 16 vCPUs (Intel Xeon).", "r²SCAN+rVV10 single point with independent-particle optics (10 atoms, 60 k-points, 101 bands, k·p interpolation between the k-points): 58 s on 4 vCPUs (Intel Xeon).", "r²SCAN+rVV10 single point with independent-particle optics (10 atoms, 60 k-points, 1 k-point for the optics, 20 empty bands): 29 s on 4 vCPUs (Intel Xeon).", "Together these used 12 vCPU-minutes."]}}